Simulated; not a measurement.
{"formula": "Sr3Ti2O5F4", "space_group": "I4/mmm", "property": "surface energy and band edges", "of": {"face": "(0 0 1)", "terminations": ["F, with Sr at 0.44 Å beneath it as cut", "TiO2, with SrO at 1.95 Å beneath it as cut"]}, "method": {"name": "r²SCAN on a slab, with HSE06 for the band edges that are marked so", "program": "dft", "known_error": "In our tests on ten faces, ionisation energies were on average 0.4 eV off in HSE06 and 0.8 in r²SCAN, and up to 1.1 and 1.7 too low (MgO), and seven faces' affinities 0.3 and 0.4 eV off on average, and up to 0.9 and 1.2; the surface energy is untested."}, "notes": ["The band edges are the crystal's own, and leave out the face's states in the gap, which either side may hold.", "The cut breaks 26.4 Sr–O (3.05 Å) and 6.6 Ti–F (1.96 Å) bonds per nm², for the two new faces together.", "The slab's two sides differ, so its energy and stress are their means, and any pair of numbers is in the order of the terminations.", "The slab is bare and stoichiometric. A learned potential (PET-OMat) chose its cut and starting positions, from which r²SCAN relaxed it, with its middle held. A reconstruction may have been missed.", "The remaining notes are on the crystal's structure and ground state.", "The gap in r²SCAN is typically 20 to 30% too narrow, by our tests."], "structure": {"cell": {"a": 3.889, "c": 23.202}, "sites": [["Sr", "2a", 0, 0, 0], ["Sr", "4e", 0, 0, 0.186], ["Ti", "4e", 0, 0, 0.4174], ["O", "2b", 0, 0, 0.5], ["O", "8g", 0, 0.5, 0.0845], ["F", "4d", 0, 0.5, 0.25], ["F", "4e", 0, 0, 0.3329]], "relaxed_in": "r²SCAN", "starting_structure": "a calculated one from the Open Quantum Materials Database", "slab": {"atoms": 28, "thickness_A": 23.2, "surface_cell": {"a": 3.89, "b": 3.89, "gamma": 90.0}}}, "values": {"mean_surface_energy_J_per_m2": 0.91, "ionisation_energy_eV": [5.69, 5.84], "electron_affinity_eV": [3.66, 3.82], "ionisation_energy_hse06_eV": [6.42, 6.49], "electron_affinity_hse06_eV": [3.33, 3.4], "filled_surface_states_above_valence_top_eV": 0.45, "mean_tensile_surface_stress_averaged_over_directions_N_per_m": 2.5, "outer_atoms_move_out_from_slab_middle_A": [{"F": 0.29}, {"Ti": -0.06, "O": -0.02}]}, "ground_state": {"method": "r²SCAN", "program": "dft", "energy_above_hull_meV_per_atom": 53, "magnetic_order": "none"}, "notes_on_the_results": {"notes": ["Another cut of this face gives 1.0 J/m²."]}, "run_times": {"this_property": ["The learned potential PET-OMat, first guess at the structure, which DFT may not use (14 atoms): 10 s on 4 vCPUs (AMD EPYC).", "The learned potential PET-OMat, screening and relaxations of candidate slabs, 4 runs (at most 128 atoms): from 49 s (1 face) to 9.5 min (13 faces) on 16 vCPUs (AMD EPYC), summing to 14 min.", "r²SCAN relaxation in a fixed cell, 9 runs (cell with vacuum): from 10 s (28 atoms, 25 k-points, 2 steps) to 2.2 min (140 atoms, 6 k-points, 8 steps) on 16 vCPUs (AMD EPYC), summing to 7.8 min.", "r²SCAN relaxation in a fixed cell (14 atoms, 25 k-points, cell with vacuum, 4 steps): 17 s on 4 vCPUs (AMD EPYC).", "r²SCAN single point, 10 runs (cell with vacuum): from 20 s (84 atoms, 4 k-points) to 92 s (140 atoms, 6 k-points) on 16 vCPUs (AMD EPYC), summing to 6.5 min.", "r²SCAN single point, 12 runs: from 10 s (14 atoms, 16 k-points, cell with vacuum) to 59 s (42 atoms, 8 k-points, cell with vacuum) on 4 vCPUs (AMD EPYC), summing to 4.9 min.", "r²SCAN single point with band energies, 5 runs (cell with vacuum): from 17 s (28 atoms, 36 k-points, bands at 23 k-points) to 1.8 min (140 atoms, 6 k-points, bands at 17 k-points) on 16 vCPUs (AMD EPYC), summing to 5.9 min.", "r²SCAN single point with band energies (14 atoms, 49 k-points, bands at 1 k-point): 8 s on 4 vCPUs (AMD EPYC).", "HSE06 single point with band energies (14 atoms, 49 k-points, bands at 2 k-points): 9 s on 16 vCPUs (AMD EPYC).", "HSE06 single point, 5 runs (cell with vacuum): from 15 s (14 atoms, 16 k-points) to 2.6 min (84 atoms, 4 k-points) on 16 vCPUs (AMD EPYC), summing to 6.8 min.", "Together these used 11 vCPU-hours.", "These runs were for 5 cuts of its faces together."]}}